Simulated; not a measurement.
{"formula": "HgZn3S4", "space_group": "Pmn2_1", "property": "Seebeck coefficient against doping and temperature", "of": {"carriers": "holes"}, "method": {"name": "Boltzmann equation at a constant relaxation time, on r²SCAN's bands with spin–orbit coupling", "program": "The DFT code and BoltzTraP2 26.3.1"}, "notes": ["BoltzTraP2 interpolated the bands from 115 k-points that symmetry leaves distinct, and misses further points near the edges by about 2 meV.", "Each mass is that of one parabolic band with as many holes and the same conductivity or Seebeck coefficient.", "The values without an axis are for grains of all orientations side by side.", "While one sign of carrier conducts, the coefficient depends on how the relaxation time changes with energy, and not on its length. The second set of values has scattering in proportion to the density of states, which in doped crystals missed measurements by more, nearly always falling short, and sometimes had the wrong sign.", "Doping only moves the Fermi level in the static crystal's bands, which is crude at 10²¹ per cm³. Phonon drag and polarons are left out, and whether the crystal can be so doped or so heated isn't calculated.", "The remaining notes are on the crystal's structure and ground state.", "The gap in r²SCAN is typically 20 to 30% too narrow, by our tests."], "caution": "Some of these results are doubtful; see the notes after them.", "values": {"net_doping_per_cm3": [1e+18, 1e+19, 1e+20, 1e+21], "seebeck_coefficient_microvolt_per_K": {"300 K": [526, 333, 168, 64], "600 K": [653, 456, 267, 114], "900 K": [718, 520, 326, 150]}, "seebeck_coefficient_with_scattering_by_density_of_states_microvolt_per_K": {"300 K": [428, 238, 97, 37], "600 K": [560, 364, 186, 70], "900 K": [635, 437, 248, 98]}, "seebeck_coefficient_by_axis_microvolt_per_K": {"a": {"300 K": [494, 302, 149, 62], "600 K": [632, 435, 251, 110], "900 K": [705, 507, 314, 146]}, "b": {"300 K": [560, 364, 180, 62], "600 K": [661, 463, 270, 111], "900 K": [718, 520, 324, 146]}, "c": {"300 K": [556, 361, 187, 69], "600 K": [677, 479, 287, 122], "900 K": [736, 538, 342, 159]}}, "conductivity_over_relaxation_time_1e18_per_ohm_m_s": {"300 K": [0.028, 0.28, 2.5, 23], "600 K": [0.025, 0.25, 2.4, 23], "900 K": [0.024, 0.24, 2.3, 23]}, "conductivity_over_relaxation_time_by_axis_1e18_per_ohm_m_s": {"a": {"300 K": [0.043, 0.41, 3.2, 24], "600 K": [0.03, 0.3, 2.8, 24], "900 K": [0.027, 0.26, 2.6, 23]}, "b": {"300 K": [0.024, 0.24, 2.6, 24], "600 K": [0.025, 0.25, 2.5, 23], "900 K": [0.024, 0.24, 2.4, 23]}, "c": {"300 K": [0.018, 0.18, 1.8, 22], "600 K": [0.02, 0.2, 2.0, 22], "900 K": [0.021, 0.21, 2.1, 22]}}, "undoped_seebeck_coefficient_microvolt_per_K": {"900 K": -687}, "undoped_seebeck_coefficient_with_scattering_by_density_of_states_microvolt_per_K": {"900 K": -973}, "undoped_seebeck_coefficient_by_axis_microvolt_per_K": {"a": {"900 K": -651}, "b": {"900 K": -646}, "c": {"900 K": -758}}, "undoped_conductivity_over_relaxation_time_1e18_per_ohm_m_s": {"900 K": 0.0001}, "undoped_conductivity_over_relaxation_time_by_axis_1e18_per_ohm_m_s": {"a": {"900 K": 0.0001}, "b": {"900 K": 9.2e-05}, "c": {"900 K": 0.00011}}, "undoped_carriers_of_each_sign_per_cm3": {"900 K": 670000000000000.0}, "fermi_level_below_the_valence_band_top_eV": {"300 K": [-0.09, -0.03, 0.05, 0.21], "600 K": [-0.25, -0.13, 0.0, 0.2], "900 K": [-0.43, -0.25, -0.07, 0.17]}, "conductivity_mass_in_electron_masses": {"300 K": [1.0, 1.0, 1.1, 1.2], "600 K": [1.1, 1.1, 1.2, 1.2], "900 K": [1.2, 1.2, 1.2, 1.2]}, "seebeck_mass_in_electron_masses": {"300 K": [1.3, 1.3, 1.6, 2.2], "600 K": [1.7, 1.7, 1.8, 2.1], "900 K": [1.9, 1.9, 1.9, 2.0]}, "highest_power_factor_over_relaxation_time_1e10_W_per_m_K2_s": {"300 K": 9.5, "600 K": 30, "900 K": 51}, "doping_at_that_power_factor_per_cm3": {"300 K": 1e+21, "600 K": 1e+21, "900 K": 1e+21}, "seebeck_coefficient_at_that_power_factor_microvolt_per_K": {"300 K": 64, "600 K": 114, "900 K": 150}, "with_a_coefficient_of_at_least_100_microvolt_per_K": {"highest_power_factor_over_relaxation_time_1e10_W_per_m_K2_s": {"300 K": 8.6}, "doping_at_that_power_factor_per_cm3": {"300 K": 4e+20}, "seebeck_coefficient_at_that_power_factor_microvolt_per_K": {"300 K": 101}}, "gap_of_these_bands_eV": 1.75}, "structure": {"cell": {"a": 7.788, "b": 6.739, "c": 6.4}, "sites": [["Hg", "2a", 0, 0.1646, 0], ["Zn", "2a", 0, 0.8254, 0.495], ["Zn", "4b", 0.2494, 0.3358, 0.4933], ["S", "2a", 0, 0.1605, 0.3981], ["S", "2a", 0, 0.8086, 0.86], ["S", "4b", 0.2352, 0.657, 0.3584]], "relaxed_in": "r²SCAN", "starting_structure": "a calculated one from the Alexandria database"}, "ground_state": {"method": "r²SCAN", "program": "dft", "energy_above_hull_meV_per_atom": 16, "magnetic_order": "none"}, "notes_on_the_results": {"notes": ["The bands have a gap of 1.75 eV, against a gap of 1.75 eV without spin–orbit coupling.", "Within 0.3 eV of their top, the valence bands have maxima at Γ (one valley), at Γ (one valley, 0.04 eV lower) and at Γ (one valley, 0.14 eV lower).", "The undoped values hang on the gap, and the coefficient above all on the assumption that electrons and holes have the same relaxation time. At 900 K they hold only for a perfect crystal, since a real one's defects can outnumber so few carriers. At 900 K the coefficient can be tens of μV/K off, since the sums count no state over 18 kT from the Fermi level. At 300 and 600 K the gap is too wide for the sums to give them.", "The highest power factor is sought among the dopings of 10¹⁷ to 10²¹ per cm³ that give the coefficient the carriers' own sign, and leave the Fermi level within 0.5 eV of the gap. At 300, 600 and 900 K it is still rising at one of those limits. At 300 K its coefficient is under 100 μV/K in size, so the carriers' own conduction of heat would leave a poor thermoelectric."], "on_the_method": {"known_error": "In our only tests with gaps over 1 eV in r²SCAN, on three oxides and TiCoSb, whose gaps reach 2.2 eV, it fell short of all 14 measured coefficients, typically by a third."}}, "run_times": {"this_property": ["r²SCAN+SOC single point with band energies, 4 runs (16 atoms, 36 k-points): from 22 s (bands at 4 k-points) to 70 s (bands at 69 k-points) on 16 vCPUs (AMD EPYC), summing to 3.0 min.", "BoltzTraP2, band interpolation and Boltzmann transport (16 atoms, 18 bands, 115 irreducible k-points): 11 s on 4 vCPUs (AMD EPYC).", "BoltzTraP2, band interpolation and search for valleys (16 atoms, 18 bands, 115 irreducible k-points): 7 s on 4 vCPUs (AMD EPYC).", "Together these used 49 vCPU-minutes."]}}